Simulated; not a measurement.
{"formula": "NbSeCl", "space_group": "R3m", "property": "relaxed structure and formation energy", "method": {"name": "r²SCAN+rVV10", "program": "dft", "known_error": "On layered crystals in our tests, it missed measured formation enthalpies by 0.08 eV per atom and volumes by 1.9% on average. Its competing phases and elements may have used any of our builds. Put on one zero, their energies agreed within 0.13 meV per atom in nine of ten, but about one magnetic run in fifty ended in another state."}, "notes": ["A learned potential took the relaxation's first steps, and DFT finished it. No distortion of lower symmetry was looked for, except any that an order of spins or orbitals brings, so the crystal may be unstable against one.", "The hull is built from a list of measured and predicted phases of these elements, in the same method. Most of those were relaxed by a learned potential and then loosely by DFT, which in a few left the potential's cell as it was.", "In our tests the cohesive energies of 22 transition metals missed by 0.4 eV per atom on average, and a compound carries its elements' errors in proportion.", "The formation energy is relative to bcc Nb, trigonal Se and Cl₂ molecules."], "caution": "Some of these results are doubtful; see the notes after them.", "values": {"formation_energy_eV_per_atom": -1.325, "energy_above_hull_meV_per_atom": 21, "cohesive_energy_eV_per_atom": 4.92, "band_gap_eV": 1.04, "gap_is_direct": false, "least_direct_gap_eV": 1.4, "density_g_per_cm3": 5.48, "volume_Å3_per_atom": 20.94, "magnetic_order": "none", "dimensions_of_bonding": 2, "is_polar": true, "nearest_neighbours_Å": {"Nb–Cl": 2.54, "Nb–Se": 2.57}, "neighbours": {"Nb": "3 Cl at 2.54 Å, 3 Se at 2.57 Å and 6 Nb at 3.34 Å [NbCl₃Se₃ trigonal prism]", "Se": "3 Nb at 2.57 Å", "Cl": "3 Nb at 2.54 Å"}, "lowest_mixture_of_other_formulas": [{"formula": "Nb3SeCl7", "space_group": "P-3m1", "share_of_atoms": 0.524, "formation_energy_eV_per_atom": -1.62, "structure_is_by_analogy": true}, {"formula": "Nb5Se8", "space_group": "P6_3/mmc", "share_of_atoms": 0.309, "formation_energy_eV_per_atom": -1.054, "structure_is_by_analogy": true}, {"formula": "Nb3Se4", "space_group": "P6_3/m", "share_of_atoms": 0.167, "formation_energy_eV_per_atom": -1.03, "structure_is_from": "the Materials Project"}], "energy_above_that_mixture_meV_per_atom": 21}, "structure": {"cell": {"a": 3.338, "c": 19.536}, "sites": [["Nb", "3a", 0, 0, 0], ["Se", "3a", 0, 0, 0.2465], ["Cl", "3a", 0, 0, 0.4177]], "relaxed_in": "r²SCAN+rVV10", "before_relaxation": {"source": "a calculated one from the Alexandria database", "space_group": "Cm", "cell": {"a": 5.825, "b": 3.364, "c": 7.861, "beta": 110.74}, "sites": [["Nb", "2a", 0, 0, 0], ["Se", "2a", 0.2218, 0, 0.7666], ["Cl", "2a", 0.4413, 0, 0.2257]]}}, "notes_on_the_results": {"notes": ["The crystal's relaxation began in space group Cm with 3 atoms in the primitive cell, and ended within 0.03 Å of the higher symmetry of space group R3m.", "Through its 3 Se and 3 Cl, Nb shares edges with 6 Nb.", "The strongest bonds, judged by their lengths, form layers, and the shortest contact between those is Se–Cl at 3.71 Å.", "Another structure of this formula, one built by analogy with a form of NbSeI, in space group R3m too but with its atoms arranged differently, lies 27 meV per atom above the crystal.", "No lower state came from starting with parallel or opposed spins.", "The band gap is indirect, from the zone-boundary point k = (0, 0, 1.5) to a point near k = (0.15, 0.15, 0). The least direct gap lies at the zone-boundary point k = (0, 0, 1.5). Here k is in the reciprocal axes of the conventional cell.", "At its size, the gap in r²SCAN+rVV10 is typically 20 to 40% too narrow, by our tests, and can be under half the real one."]}, "run_times": {"relaxation_and_ground_state": ["The learned potential PET-MAD, first guess at the structure, which DFT may not use (3 atoms): 15 s on 4 vCPUs (AMD EPYC).", "r²SCAN+rVV10 single point, 4 runs: from 4 s (3 atoms, 108 k-points, light settings) to 10 s (3 atoms, 147 k-points, spin-polarised) on 4 vCPUs (Intel Xeon), summing to 26 s.", "r²SCAN+rVV10 relaxation, 2 runs (3 atoms, 147 k-points): 8 s (2 steps) and 15 s (9 steps) on 4 vCPUs (Intel Xeon).", "r²SCAN+rVV10 relaxation (3 atoms, 605 k-points, 4 steps): 8 s on 16 vCPUs (Intel Xeon).", "r²SCAN+rVV10 single point with band energies, 3 runs (3 atoms, 147 k-points): from 7 s (bands at 33 k-points) to 11 s (bands at 244 k-points) on 4 vCPUs (Intel Xeon), summing to 26 s.", "Together these used 8.1 vCPU-minutes."]}}